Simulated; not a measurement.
{"formula": "CrNbS5", "space_group": "P2_1/m", "property": "surface energy and work function", "of": {"face": "(1 0 1)", "termination": "S, with S at 0.31 Å, S at 0.65 Å and S at 0.79 Å beneath it as cut"}, "method": {"name": "r²SCAN+rVV10 on a slab", "program": "dft", "known_error": "In our r²SCAN tests on four faces of Fe and Ni, work functions were 0.25 to 1.0 eV too low, and Fe's mean surface energy matched measurement; other magnets' are untested."}, "notes": ["The slab was started in the crystal's magnetic order, and no other was tried at the face.", "The surface stress is rough: in our test on one face of a metal, it went from 0.8 to 1.9 N/m with the mesh and the thickness.", "Layers, chains or molecules can stay where the learned potential left them, with forces under the limit, so the outer atoms' moves are unsure.", "The moments are sizes, for each element's outermost atoms, however deep those lie. Each is within a sphere whose radius is about 0.4 of its atom's shortest bond, so a change in that bond at the face changes the value by that alone.", "The cut breaks 3.7 Nb–S (2.61 Å) bonds per nm², for the two new faces together.", "The slab is bare and stoichiometric. A learned potential (PET-OMat) chose its cut and starting positions, from which r²SCAN+rVV10 relaxed it. A reconstruction may have been missed, and no other thickness was tried.", "The remaining notes are on the crystal's structure and ground state.", "Without a U, r²SCAN+rVV10 can turn an insulating sulfide or selenide with moments into a metal, as r²SCAN did GaV₄S₈ in our tests, though most such metals had no gap in HSE06 either.", "r²SCAN+rVV10 can give a metal moments that are too large, or that the real one lacks, and can choose the wrong order."], "caution": "The crystal's structure or ground state is in some doubt; see the notes after the results.", "structure": {"cell": {"a": 8.683, "b": 3.394, "c": 9.926, "beta": 116.26}, "sites": [["Cr", "2e", 0.0752, 0.25, 0.3981], ["Nb", "2e", 0.7699, 0.25, 0.86], ["S", "2e", 0.0153, 0.25, 0.1344], ["S", "2e", 0.1365, 0.25, 0.6499], ["S", "2e", 0.3421, 0.25, 0.0162], ["S", "2e", 0.4699, 0.25, 0.2478], ["S", "2e", 0.7242, 0.25, 0.5868]], "relaxed_in": "r²SCAN+rVV10", "starting_structure": "a calculated one from the Alexandria database", "slab": {"atoms": 42, "thickness_A": 14.7, "surface_cell": {"a": 3.39, "b": 15.82, "gamma": 90.0}}}, "values": {"surface_energy_J_per_m2": 0.36, "work_function_eV": 5.51, "tensile_surface_stress_averaged_over_directions_N_per_m": 0.6, "outer_atoms_move_out_from_slab_middle_A": {"S": 0.19}, "moment_within_spheres_of_topmost_atoms_μB": {"Cr": 2.59}, "their_moment_within_spheres_in_the_crystal_μB": {"Cr": 2.58}}, "ground_state": {"method": "r²SCAN+rVV10", "program": "dft", "energy_above_hull_meV_per_atom": 4, "magnetic_order": "ferromagnetic", "kind_of_order_is_decided_in_this_method": false}, "notes_on_the_results": {"notes": ["The remaining notes are on the crystal's structure and ground state.", "The magnetic order is undecided, since the lowest states are too close to rank with confidence."]}, "run_times": {"this_property": ["The learned potential PET-OMat, first guess at the structure, which DFT may not use (14 atoms): 11 s on 4 vCPUs (AMD EPYC).", "The learned potential PET-OMat, screening and relaxations of candidate slabs, 3 runs (at most 96 atoms): from 84 s (1 face) to 4.3 min (14 faces) on 16 vCPUs, summing to 7.5 min.", "r²SCAN+rVV10 relaxation in a fixed cell, 3 runs (spin-polarised, cell with vacuum): from 2.0 min (28 atoms, 44 k-points, 5 steps) to 5.0 min (42 atoms, 33 k-points, 6 steps) on 16 vCPUs (Intel Xeon), summing to 11 min.", "r²SCAN+rVV10 single point, 6 runs (spin-polarised): from 56 s (14 atoms, 960 k-points) to 6.3 min (42 atoms, 64 k-points, cell with vacuum) on 16 vCPUs (Intel Xeon), summing to 14 min.", "Together these used 8.6 vCPU-hours.", "These runs were for 3 cuts of its faces together."]}}